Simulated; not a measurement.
{"series": "Responses to fields and strains: AlN with n Sc on cation sites, in a cell of 48 formula units, as a film at -3% strain", "what_changes": "the number n", "about": "These values are gathered from the members' own records, and the series may have further members that aren't given here. A pair of members is compared in the methods that have both. The methods disagree on it if two put it in opposite orders, each by more than any stated margin, and it's otherwise too close to tell if one is within that margin. Signs are counted likewise. A percentage is null where the mean size is within the margin. Agreement between methods doesn't show that they're right.", "quantities": [{"quantity": "the wurtzite phase's static permittivity along c", "methods_and_checks": ["DFT, for one domain at 0 K, from structures that the learned potential PET-MAD proposed. Each functional has its own relaxations. Against measurements, the static permittivity of stress-free cells in r²SCAN+rVV10 had errors of −35 to +15% (9 values) in AlN and its alloys."], "members": [{"member": "n = 0 (Al48N48)", "r²SCAN+rVV10": 8.66, "r²SCAN": 8.69, "PBEsol": 9.24, "LDA": 9.0}, {"member": "n = 4 (Al44Sc4N48)", "r²SCAN+rVV10": 9.24, "r²SCAN": 9.28, "PBEsol": 9.84, "LDA": 9.6}, {"member": "n = 8 (Al40Sc8N48)", "r²SCAN+rVV10": 9.88, "r²SCAN": 9.92, "PBEsol": 10.5, "LDA": 10.27}, {"member": "n = 12 (Al36Sc12N48)", "r²SCAN+rVV10": 10.58, "r²SCAN": 10.62, "PBEsol": 11.24, "LDA": 11.02}, {"member": "n = 16 (Al32Sc16N48)", "r²SCAN+rVV10": 11.16, "r²SCAN": 11.19, "PBEsol": 11.88, "LDA": 11.69}, {"member": "n = 20 (Al28Sc20N48)", "r²SCAN+rVV10": 11.74, "r²SCAN": 11.72, "PBEsol": 12.6, "LDA": 12.54}, {"member": "n = 24 (Al24Sc24N48)", "r²SCAN+rVV10": 13.45, "r²SCAN": 13.19}], "agreement": {"margin": 0.05, "all methods": {"on_each_member's_sign": {"agree": 7, "disagree": 0}, "on_each_pair's_order": {"agree": 21, "disagree": 0}}, "r²SCAN against r²SCAN+rVV10": {"on_each_member's_sign": {"agree": 7, "disagree": 0}, "on_each_pair's_order": {"agree": 21, "disagree": 0}, "mean_difference": -0.0143, "mean_absolute_difference_as_percent_of_the_mean_size": 0.6, "mean_absolute_difference_in_changes_between_members_as_percent_of_their_mean_size": 5.0}, "PBEsol against r²SCAN+rVV10": {"on_each_member's_sign": {"agree": 6, "disagree": 0}, "on_each_pair's_order": {"agree": 15, "disagree": 0}, "mean_difference": 0.673, "mean_absolute_difference_as_percent_of_the_mean_size": 6.6, "mean_absolute_difference_in_changes_between_members_as_percent_of_their_mean_size": 8.2}, "LDA against r²SCAN+rVV10": {"on_each_member's_sign": {"agree": 6, "disagree": 0}, "on_each_pair's_order": {"agree": 15, "disagree": 0}, "mean_difference": 0.477, "mean_absolute_difference_as_percent_of_the_mean_size": 4.7, "mean_absolute_difference_in_changes_between_members_as_percent_of_their_mean_size": 13.1}}}, {"quantity": "the wurtzite phase's e33, in C/m²", "methods_and_checks": ["DFT, for one domain at 0 K, from structures that the learned potential PET-MAD proposed. Each functional has its own relaxations. Against measurements, the constants e of stress-free cells in r²SCAN+rVV10 had errors of −13 to +24% (14 values) in AlN and its alloys."], "members": [{"member": "n = 0 (Al48N48)", "r²SCAN+rVV10": 1.03, "r²SCAN": 0.98, "PBEsol": 1.08, "LDA": 1.14}, {"member": "n = 4 (Al44Sc4N48)", "r²SCAN+rVV10": 1.11, "r²SCAN": 1.06, "PBEsol": 1.15, "LDA": 1.22}, {"member": "n = 8 (Al40Sc8N48)", "r²SCAN+rVV10": 1.22, "r²SCAN": 1.17, "PBEsol": 1.25, "LDA": 1.33}, {"member": "n = 12 (Al36Sc12N48)", "r²SCAN+rVV10": 1.38, "r²SCAN": 1.32, "PBEsol": 1.43, "LDA": 1.53}, {"member": "n = 16 (Al32Sc16N48)", "r²SCAN+rVV10": 1.49, "r²SCAN": 1.41, "PBEsol": 1.56, "LDA": 1.68}, {"member": "n = 20 (Al28Sc20N48)", "r²SCAN+rVV10": 1.64, "r²SCAN": 1.52, "PBEsol": 1.77, "LDA": 1.99}, {"member": "n = 24 (Al24Sc24N48)", "r²SCAN+rVV10": 2.39, "r²SCAN": 2.16}], "agreement": {"margin": 0.015, "all methods": {"on_each_member's_sign": {"agree": 7, "disagree": 0}, "on_each_pair's_order": {"agree": 21, "disagree": 0}}, "r²SCAN against r²SCAN+rVV10": {"on_each_member's_sign": {"agree": 7, "disagree": 0}, "on_each_pair's_order": {"agree": 21, "disagree": 0}, "mean_difference": -0.0914, "mean_absolute_difference_as_percent_of_the_mean_size": 6.2, "mean_absolute_difference_in_changes_between_members_as_percent_of_their_mean_size": 13.1}, "PBEsol against r²SCAN+rVV10": {"on_each_member's_sign": {"agree": 6, "disagree": 0}, "on_each_pair's_order": {"agree": 15, "disagree": 0}, "mean_difference": 0.0617, "mean_absolute_difference_as_percent_of_the_mean_size": 4.7, "mean_absolute_difference_in_changes_between_members_as_percent_of_their_mean_size": 13.6}, "LDA against r²SCAN+rVV10": {"on_each_member's_sign": {"agree": 6, "disagree": 0}, "on_each_pair's_order": {"agree": 15, "disagree": 0}, "mean_difference": 0.17, "mean_absolute_difference_as_percent_of_the_mean_size": 13.0, "mean_absolute_difference_in_changes_between_members_as_percent_of_their_mean_size": 34.0}}}, {"quantity": "the wurtzite phase's d33 with its plane clamped, in pm/V", "methods_and_checks": ["DFT, for one domain at 0 K, from structures that the learned potential PET-MAD proposed. Each functional has its own relaxations. Against measurements, the constants d of stress-free cells in r²SCAN+rVV10 had errors of −22 to +28% (9 values) in AlN and its alloys."], "members": [{"member": "n = 0 (Al48N48)", "r²SCAN+rVV10": 2.17, "r²SCAN": 2.08, "PBEsol": 2.45, "LDA": 2.47}, {"member": "n = 4 (Al44Sc4N48)", "r²SCAN+rVV10": 2.65, "r²SCAN": 2.56, "PBEsol": 2.96, "LDA": 2.99}, {"member": "n = 8 (Al40Sc8N48)", "r²SCAN+rVV10": 3.27, "r²SCAN": 3.14, "PBEsol": 3.63, "LDA": 3.69}, {"member": "n = 12 (Al36Sc12N48)", "r²SCAN+rVV10": 4.19, "r²SCAN": 4.01, "PBEsol": 4.68, "LDA": 4.83}, {"member": "n = 16 (Al32Sc16N48)", "r²SCAN+rVV10": 5.08, "r²SCAN": 4.77, "PBEsol": 5.77, "LDA": 6.07}, {"member": "n = 20 (Al28Sc20N48)", "r²SCAN+rVV10": 6.32, "r²SCAN": 5.73, "PBEsol": 7.61, "LDA": 8.68}, {"member": "n = 24 (Al24Sc24N48)", "r²SCAN+rVV10": 12.59, "r²SCAN": 10.66}], "agreement": {"margin": 0.05, "all methods": {"on_each_member's_sign": {"agree": 7, "disagree": 0}, "on_each_pair's_order": {"agree": 21, "disagree": 0}}, "r²SCAN against r²SCAN+rVV10": {"on_each_member's_sign": {"agree": 7, "disagree": 0}, "on_each_pair's_order": {"agree": 21, "disagree": 0}, "mean_difference": -0.474, "mean_absolute_difference_as_percent_of_the_mean_size": 9.2, "mean_absolute_difference_in_changes_between_members_as_percent_of_their_mean_size": 16.6}, "PBEsol against r²SCAN+rVV10": {"on_each_member's_sign": {"agree": 6, "disagree": 0}, "on_each_pair's_order": {"agree": 15, "disagree": 0}, "mean_difference": 0.57, "mean_absolute_difference_as_percent_of_the_mean_size": 14.4, "mean_absolute_difference_in_changes_between_members_as_percent_of_their_mean_size": 21.8}, "LDA against r²SCAN+rVV10": {"on_each_member's_sign": {"agree": 6, "disagree": 0}, "on_each_pair's_order": {"agree": 15, "disagree": 0}, "mean_difference": 0.842, "mean_absolute_difference_as_percent_of_the_mean_size": 21.3, "mean_absolute_difference_in_changes_between_members_as_percent_of_their_mean_size": 43.1}}}, {"quantity": "the wurtzite phase's thickness coupling kt², in %", "methods_and_checks": ["DFT, for one domain at 0 K, from structures that the learned potential PET-MAD proposed. Each functional has its own relaxations. Against measurements, the coupling of stress-free cells in r²SCAN+rVV10 had errors of −4 to +94% (7 values) in AlN and its alloys."], "members": [{"member": "n = 0 (Al48N48)", "r²SCAN+rVV10": 2.8, "r²SCAN": 2.6, "PBEsol": 3.1, "LDA": 3.4}, {"member": "n = 4 (Al44Sc4N48)", "r²SCAN+rVV10": 3.5, "r²SCAN": 3.2, "PBEsol": 3.8, "LDA": 4.1}, {"member": "n = 8 (Al40Sc8N48)", "r²SCAN+rVV10": 4.3, "r²SCAN": 4.0, "PBEsol": 4.7, "LDA": 5.1}, {"member": "n = 12 (Al36Sc12N48)", "r²SCAN+rVV10": 5.8, "r²SCAN": 5.3, "PBEsol": 6.3, "LDA": 7.0}, {"member": "n = 16 (Al32Sc16N48)", "r²SCAN+rVV10": 7.1, "r²SCAN": 6.4, "PBEsol": 7.9, "LDA": 9.0}, {"member": "n = 20 (Al28Sc20N48)", "r²SCAN+rVV10": 9.1, "r²SCAN": 7.7, "PBEsol": 10.8, "LDA": 13.5}, {"member": "n = 24 (Al24Sc24N48)", "r²SCAN+rVV10": 20.2, "r²SCAN": 16.4}], "agreement": {"margin": 0.15, "all methods": {"on_each_member's_sign": {"agree": 7, "disagree": 0}, "on_each_pair's_order": {"agree": 21, "disagree": 0}}, "r²SCAN against r²SCAN+rVV10": {"on_each_member's_sign": {"agree": 7, "disagree": 0}, "on_each_pair's_order": {"agree": 21, "disagree": 0}, "mean_difference": -1.03, "mean_absolute_difference_as_percent_of_the_mean_size": 13.6, "mean_absolute_difference_in_changes_between_members_as_percent_of_their_mean_size": 20.2}, "PBEsol against r²SCAN+rVV10": {"on_each_member's_sign": {"agree": 6, "disagree": 0}, "on_each_pair's_order": {"agree": 15, "disagree": 0}, "mean_difference": 0.667, "mean_absolute_difference_as_percent_of_the_mean_size": 12.3, "mean_absolute_difference_in_changes_between_members_as_percent_of_their_mean_size": 19.6}, "LDA against r²SCAN+rVV10": {"on_each_member's_sign": {"agree": 6, "disagree": 0}, "on_each_pair's_order": {"agree": 15, "disagree": 0}, "mean_difference": 1.58, "mean_absolute_difference_as_percent_of_the_mean_size": 29.1, "mean_absolute_difference_in_changes_between_members_as_percent_of_their_mean_size": 53.2}}}, {"quantity": "the wurtzite phase's C33, in GPa", "methods_and_checks": ["DFT, for one domain at 0 K, from structures that the learned potential PET-MAD proposed. Each functional has its own relaxations. Against measurements, the stiffness of stress-free cells in r²SCAN+rVV10 had errors of −16 to +14% (19 values) in AlN and its alloys."], "members": [{"member": "n = 0 (Al48N48)", "r²SCAN+rVV10": 475.0, "r²SCAN": 473.0, "PBEsol": 441.0, "LDA": 463.0}, {"member": "n = 4 (Al44Sc4N48)", "r²SCAN+rVV10": 418.0, "r²SCAN": 417.0, "PBEsol": 389.0, "LDA": 406.0}, {"member": "n = 8 (Al40Sc8N48)", "r²SCAN+rVV10": 372.0, "r²SCAN": 371.0, "PBEsol": 346.0, "LDA": 360.0}, {"member": "n = 12 (Al36Sc12N48)", "r²SCAN+rVV10": 330.0, "r²SCAN": 331.0, "PBEsol": 306.0, "LDA": 317.0}, {"member": "n = 16 (Al32Sc16N48)", "r²SCAN+rVV10": 294.0, "r²SCAN": 296.0, "PBEsol": 271.0, "LDA": 277.0}, {"member": "n = 20 (Al28Sc20N48)", "r²SCAN+rVV10": 259.0, "r²SCAN": 265.0, "PBEsol": 233.0, "LDA": 230.0}, {"member": "n = 24 (Al24Sc24N48)", "r²SCAN+rVV10": 190.0, "r²SCAN": 202.0}], "agreement": {"margin": 1.5, "all methods": {"on_each_member's_sign": {"agree": 7, "disagree": 0}, "on_each_pair's_order": {"agree": 21, "disagree": 0}}, "r²SCAN against r²SCAN+rVV10": {"on_each_member's_sign": {"agree": 7, "disagree": 0}, "on_each_pair's_order": {"agree": 21, "disagree": 0}, "mean_difference": 2.43, "mean_absolute_difference_as_percent_of_the_mean_size": 1.1, "mean_absolute_difference_in_changes_between_members_as_percent_of_their_mean_size": 4.7}, "PBEsol against r²SCAN+rVV10": {"on_each_member's_sign": {"agree": 6, "disagree": 0}, "on_each_pair's_order": {"agree": 15, "disagree": 0}, "mean_difference": -27.0, "mean_absolute_difference_as_percent_of_the_mean_size": 7.5, "mean_absolute_difference_in_changes_between_members_as_percent_of_their_mean_size": 4.7}, "LDA against r²SCAN+rVV10": {"on_each_member's_sign": {"agree": 6, "disagree": 0}, "on_each_pair's_order": {"agree": 15, "disagree": 0}, "mean_difference": -15.8, "mean_absolute_difference_as_percent_of_the_mean_size": 4.4, "mean_absolute_difference_in_changes_between_members_as_percent_of_their_mean_size": 6.8}}}]}